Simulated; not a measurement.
{"formula": "ScMgPdGa", "space_group": "F-43m", "property": "core-level shift in X-ray photoemission", "of": {"line": "Mg 2p", "reference": "magnesium, in space group 194"}, "method": {"name": "r²SCAN without spin–orbit coupling, with a core electron lifted to the Fermi level on one atom in a supercell of 32 atoms, and the valence electrons relaxed (ΔSCF). Our own script subtracts the reference crystal's result", "program": "VASP 6.6.1", "known_error": "In our tests on 43 lines of metals it missed the measured shifts by 0.3 eV on average, and Pd's and Pt's in intermetallics were about 0.6 too high."}, "notes": ["A positive shift is a higher binding energy than the reference's. The initial-state part is from the level's depth in the ground state, and the screening part is positive where the hole is screened less well than in the reference. Satellites, vibrations and surfaces are left out.", "The level's depth is from the crystal's own cell, and the screening part from two runs of the supercell with the same settings, with the hole and without. There the hole's atom is a species of its own, and the others may have softer PAW files.", "The reference was calculated at its measured structure."], "values": {"binding_energy_from_the_fermi_level_eV": 49.03, "binding_energy_shift_eV": -0.47, "initial_state_part_eV": -0.82, "screening_part_eV": 0.35, "counted_from": "the Fermi level", "reference_counted_from": "the Fermi level"}, "structure": {"cell": {"a": 6.53}, "sites": [["Sc", "4a", 0, 0, 0], ["Mg", "4b", 0.5, 0.5, 0.5], ["Pd", "4c", 0.25, 0.25, 0.25], ["Ga", "4d", 0.75, 0.75, 0.75]], "relaxed_in": "r²SCAN", "starting_structure": "a calculated one from the Alexandria database"}, "ground_state": {"method": "r²SCAN", "program": "our DFT code", "energy_above_hull_meV_per_atom": 45, "magnetic_order": "none"}, "run_times": {"this_property": ["VASP, r²SCAN ground state with its core levels, 2 runs: 19 s (2 atoms, 5,733 k-points) and 1.7 min (4 atoms, 15×15×15 k-mesh) on 16 vCPUs (AMD EPYC).", "VASP, r²SCAN ΔSCF core-level binding energy from a ground state and a core-hole run, 2 runs: 2.1 min (36 atoms, 48 k-points) and 2.2 min (32 atoms, 4×4×4 k-mesh) on 16 vCPUs (AMD EPYC).", "Together these used 1.7 vCPU-hours.", "Its runs, timed or not, include those on its reference."]}}